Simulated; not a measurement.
{"formula": "In2O3", "space_group": "C2/m", "property": "band gap under pressure", "method": {"name": "r²SCAN, from cells of slightly less and more volume with the shape and atoms relaxed, at 0 K", "program": "dft", "known_error": "In our tests of r²SCAN on nine mostly stiff crystals without moments, the gap's dE/d ln V was on average 1.0 eV from the measured one and its dE/dP 7 meV per GPa, though a soft crystal's error per GPa can be many times that."}, "notes": ["The remaining notes are on the crystal's structure and ground state.", "The gap of an oxide of Zn, Cd, In or tetravalent Sn in r²SCAN is often half the real one."], "caution": "Some of these results are doubtful; see the notes after them.", "values": {"gap_slope_with_pressure_meV_per_GPa": 33.3, "gap_slope_with_log_volume_eV": -4.94, "least_direct_gap_slope_with_log_volume_eV": -5.4, "hydrostatic_bulk_modulus_GPa": 148}, "measured": ["Measured on In2O3 (Ia-3): bulk modulus 184 GPa (powder, synchrotron XRD in diamond anvil cell at room temperature).", "Measured on In2O3 (cubic, Ia-3): bulk modulus 194.24 GPa."], "structure": {"cell": {"a": 12.125, "b": 3.305, "c": 6.862, "beta": 106.33}, "sites": [["In", "4i", 0.1332, 0, 0.3245], ["In", "4i", 0.3512, 0, 0.173], ["O", "4i", 0.16, 0, 0.0326], ["O", "4i", 0.2069, 0, 0.6443], ["O", "4i", 0.473, 0, 0.7031]], "relaxed_in": "r²SCAN", "starting_structure": "a calculated one from the Alexandria database"}, "ground_state": {"method": "r²SCAN", "program": "dft", "energy_above_hull_meV_per_atom": 87, "band_gap_eV": 1.56, "magnetic_order": "none"}, "notes_on_the_results": {"notes": ["With 2% less and more volume (steps of 0.02 in ln V), and the shape and atoms relaxed, the pressure changes by +3.10 and −2.83 GPa, which is a bulk modulus of 148 GPa. Each 1% of volume changes a by 0.39%, b by 0.33% and c by 0.27%, and the angles too.", "The r²SCAN gap changes by +99 meV when squeezed and by −98 meV when stretched, so dE/d ln V is −4.94 eV and dE/dP is 33.3 meV per GPa.", "The least direct gap changes by +107 meV when squeezed and by −108 meV when stretched, so its dE/d ln V is −5.40 eV and its dE/dP is 36.4 meV per GPa.", "In this method a strain lowers the structure's energy, so it is mechanically unstable, and these results are for it with its symmetry kept.", "The remaining notes are on the crystal's structure and ground state.", "The crystal lies 87 meV per atom above another structure of this formula, a measured one (COD 2310009) in space group Ia-3."]}, "run_times": {"this_property": ["r²SCAN relaxation in a fixed cell, 9 runs (10 atoms, 288 k-points): from 7 s (4 steps) to 12 s (3 steps) on 16 vCPUs, summing to 84 s.", "r²SCAN single point with band energies, 3 runs (10 atoms, 80 k-points, bands at 66 k-points): 6 s each on 4 vCPUs (AMD EPYC), summing to 18 s.", "Together these used 24 vCPU-minutes."]}}